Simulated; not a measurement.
{"formula": "PrNdNb2O8", "space_group": "I-4", "property": "relaxed structure and formation energy", "method": {"name": "r²SCAN", "program": "our DFT code", "known_error": "On compounds of trivalent lanthanides with 4f in the core in our tests, it missed measured volumes by 1.5% and five formation enthalpies by 0.1 eV per atom on average. Its competing phases and elements may have used any of our builds. Put on one zero, their energies agreed within 0.13 meV per atom in nine of ten, but about one magnetic run in fifty ended in another state."}, "notes": ["A learned potential took the relaxation's first steps, and DFT finished it. No distortion of lower symmetry was looked for, except any that an order of spins or orbitals brings, so the crystal may be unstable against one.", "The hull is built from a list of measured and predicted phases of these elements, in the same method. Most of those were relaxed by a learned potential and then loosely by DFT, which in a few left the potential's cell as it was.", "A label such as Nb1 counts that element's sites, in the structure's order.", "Our list of phases has no other structure of this formula, so none was compared.", "Pr and Nd are calculated as trivalent, with their 4f electrons held in the core, so those moments and levels are left out. Their PAW files are pslibrary's, regenerated with an added f projector that was set by agreement with VASP.", "Holding 4f in the core leaves false steps in formation energy from one lanthanide to the next. In our tests against measurement, and relative to La₂O₃, the sesquioxides in plain r²SCAN are bound too weakly by 0.4 eV for each Pr, 0.25 for Nd and 0.1 for Sm, and too strongly by up to 0.1 for Tb to Er and 0.2 for Tm. Gd's and Lu's, with 4f in the valence, are 0.15 and 0.2 too weak on that scale. The steps are smaller in alloys. The energy above the hull mostly cancels these steps. A frozen 4f shell overstates the lanthanides' contraction. In our r²SCAN tests against measured cells, insulators' volumes were typically 2% too large with Pr or Nd and 1 to 2% too small with Dy to Tm, against 0.5% too large with Y, La or Lu. Pr's filled 4f level can really lie above the anions' bands, and narrow the gap greatly. Pr₂O₃'s measured optical gap is 3.9 eV (quoted by Boust et al., arXiv:2110.00400), while in our test HSE06 gave 5.3 with Pr's 4f shell frozen.", "The gap in r²SCAN is usually too narrow, unless a real 4f level lies inside it."], "values": {"formation_energy_eV_per_atom": -3.389, "energy_above_hull_meV_per_atom": 1, "band_gap_eV": 4.58, "gap_is_direct": false, "least_direct_gap_eV": 4.64, "density_g_per_cm3": 6.06, "volume_Å3_per_atom": 13.68, "magnetic_order_without_4f_moments": "none", "dimensions_of_bonding": 3, "is_polar": false, "nearest_neighbours_Å": {"Nb–O": 1.87, "Nd–O": 2.46, "Pr–O": 2.47}, "neighbours": {"Pr": "8 O (4 at 2.47 and 4 at 2.49 Å) [PrO₈ triangular dodecahedron]", "Nd": "8 O (4 at 2.46 and 4 at 2.47 Å) [NdO₈ triangular dodecahedron]", "Nb1": "4 O at 1.87 Å [NbO₄ tetrahedron, angles 107 to 115°]", "Nb2": "4 O at 1.87 Å [NbO₄ tetrahedron, angles 106 to 116°]", "O1": "1 Nb at 1.87 Å, 1 Pr at 2.47 Å and 1 Nd at 2.47 Å", "O2": "1 Nb at 1.87 Å, 1 Nd at 2.46 Å and 1 Pr at 2.49 Å"}, "shortest_distances_of_other_pairs_Å": {"Pr–Nb": 3.78, "Nd–Nb": 3.78, "Pr–Nd": 3.92, "Nb–Nb": 3.92}, "lowest_mixture_of_other_formulas": [{"formula": "NdNbO4", "space_group": "C2/c", "share_of_atoms": 0.5, "formation_energy_eV_per_atom": -3.402, "structure_is_from": "the Materials Project"}, {"formula": "PrNbO4", "space_group": "C2/c", "share_of_atoms": 0.5, "formation_energy_eV_per_atom": -3.379, "structure_is_from": "the Materials Project"}], "energy_above_that_mixture_meV_per_atom": 1}, "structure": {"cell": {"a": 5.351, "c": 11.464}, "sites": [["Pr", "2a", 0, 0, 0], ["Nd", "2c", 0, 0.5, 0.25], ["Nb", "2b", 0, 0, 0.5], ["Nb", "2d", 0, 0.5, 0.75], ["O", "8g", 0.1631, 0.2457, 0.4129], ["O", "8g", 0.166, 0.7452, 0.8362]], "relaxed_in": "r²SCAN", "before_relaxation": {"source": "a calculated one from the Alexandria database", "space_group": "I-4", "cell": {"a": 5.396, "c": 11.591}, "sites": [["Pr", "2a", 0, 0, 0], ["Nd", "2c", 0, 0.5, 0.25], ["Nb", "2b", 0, 0, 0.5], ["Nb", "2d", 0, 0.5, 0.75], ["O", "8g", 0.1628, 0.2488, 0.4129], ["O", "8g", 0.1653, 0.7484, 0.8363]]}}, "notes_on_the_results": {"notes": ["Through its 8 O, Pr shares edges with 4 Nd, and corners with 8 Nb. Through its 8 O, Nd shares edges with 4 Pr, and corners with 8 Nb. Through its 4 O, each Nb shares corners with 4 Pr and 4 Nd.", "The formation energy is relative to double hcp Pr, double hcp Nd, bcc Nb and O₂ molecules.", "No moments survive from a start with parallel spins.", "The band gap is indirect, from the zone-boundary point k = (0, 0, 1) to a point near k = (0.55, 0.43, 0.14). The least direct gap lies at the zone-boundary point k = (0, 0, 1). Here k is in the reciprocal axes of the conventional cell."]}, "run_times": {"relaxation_and_ground_state": ["The learned potential PET-OMat, first guess at the structure, which DFT may not use (12 atoms): 14 s on 4 vCPUs (AMD EPYC).", "Our DFT code, r²SCAN single point, 2 runs (12 atoms): 16 s (75 k-points, spin-polarised) and 16 s (245 k-points) on 4 vCPUs (Intel Xeon).", "Our DFT code, r²SCAN relaxation (12 atoms, 75 k-points, 5 steps): 20 s on 4 vCPUs (Intel Xeon).", "Our DFT code, r²SCAN single point with band energies, 2 runs (12 atoms, 75 k-points): 15 s (bands at 18 k-points) and 20 s (bands at 82 k-points) on 4 vCPUs (Intel Xeon).", "Together these used 6.7 vCPU-minutes."]}}